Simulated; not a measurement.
{"material": "Pnma Co₂Si(101) on C2/m MgMoO₄(110)", "family": "metals on semiconductors and insulators", "design": {"substrate": "MgMoO4", "film": "Co2Si", "fit": 1}, "method": "One abrupt interface between two stoichiometric slabs in vacuum, at 0 K, with the film strained to the substrate. Indices are on the axes of each space group's standard setting. Each crystal was relaxed beforehand in r²SCAN+rVV10 in VASP. The learned potential PET-MAD ranked its faces and endings, and with D3 chose the arrangement, and but for magnetic metals and some other magnets set the film's thinning and inner displacements and each slab's far face, which DFT holds as they are. r²SCAN+rVV10 in our DFT code (PAW, 480 eV, dipole correction) relaxed up to 6 Å on each side of the interface, and the same atoms of each slab alone, for up to three pairs of endings. The values are those of the pair with the highest work of separation less the cost of its two cuts, which is the potential's less what the bare slabs gain in DFT. Band edges are those of the unstrained bulk crystals in HSE06, plus any spin–orbit shift from r²SCAN in VASP, lined up by the atoms' potentials in each slab's middle, and followed to the interface along any field there.", "check_against_measurements": {"summary": "The barriers were compared with published measurements on 249 pairs, whatever face was measured and with a pair's two barriers related by its measured gap, and were 0.45 eV off for electrons and 0.53 for holes (root mean square), with the largest misses on wide gaps. Their differences between two substrates under one metal beat predicting none, though for electrons only narrowly without the gaps of over 5 eV, but those between two metals on one substrate didn't: they were 0.44 eV off against 0.38, though 70% of those measured at 0.2 eV or more had the right sign. The works were compared with those of 62 pairs, mostly from liquid drops on ceramics or glass and then raised by 28% (the median by which the solid metals' calculated surface energies exceed their liquids' measured surface tensions), and were 0.76 J/m² too high on average, most of all on nitrides, SiC and diamond, and their differences were worse than predicting none (1.04 against 0.54 J/m²). The dipole is unchecked. Where two metals' barriers were calculated to differ by 0.65 eV or more, the measured difference was typically a third of that, so a ranking of metals is the calculation's, and may not hold in real contacts. The 25 electron barriers that were calculated at 0.6 eV or less, with 1.5 eV or more for holes, were 0.5 eV too low on average. About a fifth of the library was added after this comparison: most of its magnets, ordered alloys and semimetals, every crystal of over 24 atoms, and those with Pr, Nd or a noble gas. Eleven electron barriers with those metals, seven of them Cr's, were then 0.77 eV off, or 0.43 without Cr on BN, which was 2.2 eV too low. Three more were stopped unfinished.", "properties": {"electron barrier": {"bar": "missed, with an error in a change of substrate of 0.63 eV, against a bar of 0.40 and 1.31 for predicting no change", "least_change_taken_as_resolved": "0.65 eV"}, "hole barrier": {"bar": "missed, with an error in a change of substrate of 0.80 eV, against a bar of 0.40 and 1.71 for predicting no change", "least_change_taken_as_resolved": "0.8 eV"}}, "failed": {"a barrier's change between two metals on one substrate": "an error of 0.44 eV, against a bar of 0.40 and 0.38 for predicting no change", "work of separation": "an error in a change of 1.04 J/m², against a bar of 0.45 and 0.54 for predicting no change"}}, "known_limit": "Against measurements of liquid metals on crystals with a gap, this method's works of separation did worse than predicting no change. They are those of ideal, clean faces, and can be many times the measured ones, above all on diamond, SiC and nitrides.", "warnings": ["Co₂Si is taken to have no magnetic order, and so has no spin here, whether or not r²SCAN would give it a moment.", "Nothing tests how far the two crystals would react in time, or whether this interface could be grown. Other faces, endings or oxygen contents can give very different values."], "substrate": {"formula": "MgMoO4", "space_group": "C2/m", "lattice_lengths_A": [10.24, 9.211, 7.018], "face": "(110)", "cells_in_the_ending": 1, "outer_planes_before_relaxing": "O₂, Mg₂O₄ at 0.6 Å, Mo₂ at 1.0 Å, O₃ at 2.6 Å", "on_the_relaxed_bare_face": "each element's outermost atom lies at a depth of 0.0 Å for O, 0.5 Å for Mg and 0.8 Å for Mo", "hse06_gap_eV": 5.12, "r2scan_rvv10_gap_without_spin_orbit_coupling_eV": 4.03, "spin_orbit_coupling_included": true, "bare_ionisation_energy_eV": 7.97, "bare_electron_affinity_eV": 2.86}, "film": {"formula": "Co2Si", "space_group": "Pnma", "lattice_lengths_A": [4.798, 3.659, 6.982], "face": "(101)", "cells_in_the_ending": 1, "outer_planes_before_relaxing": "Co, Co₂Si at 0.5 Å, Co at 0.9 Å, Si at 1.2 Å", "on_the_relaxed_bare_face": "each element's outermost atom lies at a depth of 0.0 Å for Co and 0.1 Å for Si", "note": "The lattice lengths are the unstrained crystal's, and the bare levels the strained film's.", "bare_work_function_eV": 4.93}, "fit": "3 cells of Co₂Si(101) on 2 of MgMoO₄(110), with [10-1] along [1-12], in 94.3 Å² and 252 atoms; the film is strained by +2.6% and −1.2% in the plane and −0.4% along its normal", "values": {"electron_barrier_eV": 1.37, "hole_barrier_eV": 3.75, "work_of_separation_J_per_m2": 1.16, "shortest_distance_across_A": 1.79, "interface_dipole_eV": 0.71}, "standard_errors": {"work_of_separation_J_per_m2": 0.07, "electron_barrier_eV": 0.23, "hole_barrier_eV": 0.23, "interface_dipole_eV": 0.19}, "definitions": {"electron_barrier_eV": "The substrate's conduction edge less the Fermi level.", "hole_barrier_eV": "The Fermi level less the substrate's valence edge.", "work_of_separation_J_per_m2": "The energy to part the interface into two relaxed slabs, with the film still strained.", "shortest_distance_across_A": "The shortest distance between an atom of the substrate and one of the film.", "interface_dipole_eV": "How far joining raises the film's levels against the substrate's, from where a common vacuum level puts them.", "standard_errors": "Rough allowances for tied endings, a field in a slab, charge in r²SCAN's bands or a semimetal's gap on the k-mesh. They aren't statistical, and leave out the method's own error."}, "search": ["the learned potential PET-MAD, with D3's dispersion, relaxed 48 placings of 3 pairs of endings, and has a work of separation of 1.22 J/m² for this one", "MgMoO₄ ends, before relaxing and in one cell of its face, in O₂, Mg₂O₄ at 0.6 Å, Mo₂ at 1.0 Å, O₃ at 2.6 Å", "Co₂Si ends, before relaxing and in one cell of its face, in Co, Co₂Si at 0.5 Å, Co at 0.9 Å, Si at 1.2 Å"], "other_endings": ["in the same DFT with Co₂Si ending in Si, Co at 0.3 Å, Co₂Si at 0.7 Å, Co at 1.2 Å, which ranks 0.03 J/m² behind: electron barrier 0.91 eV, hole barrier 4.20 eV, dipole +1.09 eV and work of separation 1.03 J/m², with a bare work function of 4.86 eV for Co₂Si and Si–O nearest across (its joined cell's furthest atom, of O, moved 0.62 Å)", "in the same DFT with Co₂Si ending in Co₂Si, Co at 0.5 Å, Si at 0.8 Å, Si at 1.6 Å, which ranks 0.36 J/m² behind: electron barrier 1.16 eV, hole barrier 3.96 eV, dipole +0.69 eV and work of separation 0.95 J/m², with a bare work function of 4.71 eV for Co₂Si and Co–O nearest across (its joined cell's furthest atom, of O, moved 0.98 Å)", "another pair of endings ties with the first, in this ranking or in the potential's alone, so its values could have come first"], "bonding": "shortest distance across 1.79 Å (Si–O, the film's atom first); contacts within 1.17 times their covalent radii and 0.7 Å of both atoms' shortest: Si–O 1.1 per nm² at 1.79 Å, Co–O 8.5 per nm² at 1.90–2.02 Å, Co–Mg 3.2 per nm² at 2.75–2.99 Å", "structure": {"cell_A": [[-5.328, 6.843, 0.0], [-8.445, -6.843, 0.0], [0.0, 0.0, 44.8]], "symbols": "O O Mg O O Mg O O Mo Mo O O O O Mo Mo O O Mg O O Mg O O O O Mg O O Mg O O Mo Mo O O O O Mo Mo O O Mg O O Mg O O O O Mg O O Mg O O Mo Mo O O O O Mo Mo O O Mg O O Mg O O O O Mg O O Mg O O Mo Mo O O O O Mo Mo O O Mg O O Mg O O O O Mg O O Mg O O Mo Mo O O O O Mo Mo O O Mg O O Mg O O O O Mg O O Mg O O Mo Mo O O O O Mo Mo O O Mg O O Mg O O Co Si Co Co Co Si Si Co Co Co Si Co Co Si Co Co Co Si Si Co Co Co Si Co Co Si Co Co Co Si Si Co Co Co Si Co Co Si Co Co Co Si Si Co Co Co Si Co Co Si Co Co Co Si Si Co Co Co Si Co Co Si Co Co Co Si Si Co Co Co Si Co Co Si Co Co Co Si Si Co Co Co Si Co Co Si Co Co Co Si Si Co Co Co Si Co Co Si Co Co Co Si Si Co Co Co Si Co", "substrate_atoms": 144, "positions_from_the_learned_potential_A": [[-9.82, -2.01, 7.19], [-8.15, -4.3, 7.44], [-10.19, -3.96, 7.65], [-1.72, 0.81, 7.42], [-5.47, 5.37, 7.62], [-6.57, 0.49, 7.81], [-3.75, 3.11, 7.62], [-4.56, 0.21, 7.68], [-9.84, -0.44, 7.97], [-5.33, 3.68, 8.12], [-10.33, -3.78, 9.62], [-9.55, -0.69, 9.68], [-6.27, 0.65, 9.77], [-5.54, 3.63, 9.85], [-10.57, -3.85, 11.33], [-6.01, 0.25, 11.44], [-11.33, -0.47, 11.69], [-3.7, 3.53, 11.8], [-9.31, -0.65, 11.71], [-1.98, 1.32, 11.82], [-7.25, -1.0, 11.8], [-5.68, 3.79, 11.88], [-9.35, -2.74, 12.14], [-5.99, 1.81, 12.34], [-9.13, -0.58, 13.82], [-5.78, 3.97, 14.02], [-9.44, -2.56, 14.27], [-9.43, -4.6, 14.38], [-13.15, -0.08, 14.41], [-5.81, 1.88, 14.42], [-11.43, -2.33, 14.48], [-3.78, 1.67, 14.5], [-2.21, 0.96, 14.75], [-4.58, 5.07, 14.89], [-9.47, -2.32, 16.27], [-1.95, 0.56, 16.42], [-5.56, 2.08, 16.44], [-4.92, 4.96, 16.59], [-9.82, -2.43, 17.97], [-5.3, 1.67, 18.11], [-3.73, 0.96, 18.36], [-11.41, -1.88, 18.38], [-1.7, 0.75, 18.43], [-9.69, -4.13, 18.44], [-6.53, 0.39, 18.48], [-4.96, 5.19, 18.59], [-8.62, -1.33, 18.84], [-5.27, 3.22, 19.04], [-1.51, 0.82, 20.52], [-5.05, 5.37, 20.72], [-8.7, -1.15, 21.07], [-8.72, -3.2, 21.05], [-5.53, 1.32, 21.16], [-5.1, 3.29, 21.07], [-10.68, -0.95, 21.49], [-3.1, 3.14, 20.86], [-10.03, -4.4, 21.29], [-12.31, -0.33, 21.55], [-8.58, -1.14, 23.22], [-10.03, -4.72, 23.01], [-4.52, 3.42, 23.11], [-12.92, -0.16, 23.17], [-9.25, -1.19, 24.84], [-4.57, 3.07, 24.81], [-2.93, 2.54, 25.39], [-10.97, -1.03, 24.67], [-9.45, -4.72, 24.86], [-8.88, -2.88, 25.42], [-5.91, 1.87, 24.91], [-12.77, -0.29, 25.14], [-1.01, 0.19, 25.37], [-5.04, 4.67, 25.51], [-2.93, -2.01, 7.19], [-6.59, 2.54, 7.44], [-8.63, 2.88, 7.65], [-8.61, 0.81, 7.42], [-7.03, -1.48, 7.62], [-8.13, -6.36, 7.81], [-5.31, -3.73, 7.62], [-11.44, 0.21, 7.68], [-2.95, -0.44, 7.97], [-6.89, -3.16, 8.12], [-8.77, 3.07, 9.62], [-2.66, -0.69, 9.68], [-7.83, -6.19, 9.77], [-7.09, -3.21, 9.85], [-9.01, 2.99, 11.33], [-12.9, 0.25, 11.44], [-4.45, -0.47, 11.69], [-5.26, -3.31, 11.8], [-2.42, -0.65, 11.71], [-8.86, 1.32, 11.82], [-5.69, 5.84, 11.8], [-7.24, -3.06, 11.88], [-7.79, 4.11, 12.14], [-7.55, -5.03, 12.34], [-2.24, -0.58, 13.82], [-7.33, -2.87, 14.02], [-7.88, 4.29, 14.27], [-7.87, 2.24, 14.38], [-6.27, -0.08, 14.41], [-7.37, -4.96, 14.42], [-4.54, -2.33, 14.48], [-10.67, 1.67, 14.5], [-9.09, 0.96, 14.75], [-6.14, -1.78, 14.89], [-7.92, 4.52, 16.27], [-8.84, 0.56, 16.42], [-7.12, -4.76, 16.44], [-6.48, -1.89, 16.59], [-8.26, 4.41, 17.97], [-6.86, -5.17, 18.11], [-10.62, 0.96, 18.36], [-4.53, -1.88, 18.38], [-8.59, 0.75, 18.43], [-8.13, 2.72, 18.44], [-8.08, -6.45, 18.48], [-6.52, -1.65, 18.59], [-1.73, -1.33, 18.84], [-6.83, -3.63, 19.04], [-8.4, 0.82, 20.52], [-6.61, -1.47, 20.72], [-1.8, -1.14, 21.05], [-7.14, 3.66, 21.08], [-6.96, -5.56, 20.9], [-6.66, -3.57, 21.11], [-3.77, -0.88, 21.0], [-9.95, 3.09, 21.39], [-8.36, 2.38, 21.42], [-5.34, -0.39, 21.51], [-2.06, -1.07, 23.22], [-7.94, 1.88, 23.02], [-6.81, -3.57, 23.19], [-5.47, -0.59, 23.23], [-2.4, -1.05, 24.95], [-6.15, -3.84, 24.79], [-9.99, 2.15, 24.57], [-3.87, -0.12, 25.46], [-8.0, 2.13, 24.97], [-8.16, 4.06, 25.32], [-7.43, -5.12, 25.32], [-5.86, -0.18, 25.13], [-7.92, 0.17, 25.42], [-6.0, -2.15, 25.51], [-6.34, 3.44, 37.61], [-4.87, -1.41, 37.38], [-4.28, 0.75, 37.29], [-6.85, 1.17, 37.25], [-2.62, -1.33, 37.05], [-8.41, 3.14, 36.86], [-5.39, 2.23, 35.91], [-5.79, -0.24, 35.58], [-6.88, 4.12, 35.33], [-4.11, -2.37, 35.28], [-3.55, -0.16, 35.13], [-7.24, 1.65, 34.77], [-4.77, 1.41, 33.91], [-8.47, 3.22, 33.6], [-2.57, -1.42, 33.46], [-5.12, -1.08, 33.41], [-6.24, 3.32, 33.11], [-6.57, 0.77, 32.77], [-3.72, 0.04, 32.02], [-4.05, -2.48, 31.7], [-5.15, 1.9, 31.42], [-7.72, 2.28, 31.39], [-7.15, 4.47, 31.21], [-5.48, -0.62, 30.76], [-3.03, -0.81, 29.99], [-6.74, 1.0, 29.82], [-6.14, 3.22, 29.54], [-8.76, 3.49, 29.5], [-4.4, 1.15, 29.27], [-4.72, -1.59, 28.77], [-7.27, 4.67, 28.19], [-7.63, 2.1, 27.89], [-3.62, -0.2, 27.37], [-6.04, 0.04, 27.89], [-5.42, 2.16, 27.56], [-3.64, -2.84, 27.05], [-9.15, 1.15, 37.61], [-7.69, -3.7, 37.38], [-7.09, -1.53, 37.29], [-9.66, -1.11, 37.25], [-5.44, -3.61, 37.05], [-11.23, 0.86, 36.86], [-8.21, -0.05, 35.91], [-8.61, -2.52, 35.58], [-9.69, 1.84, 35.33], [-6.92, -4.66, 35.28], [-6.36, -2.44, 35.13], [-10.06, -0.63, 34.77], [-7.58, -0.87, 33.91], [-11.28, 0.94, 33.6], [-5.39, -3.7, 33.46], [-7.93, -3.36, 33.41], [-9.05, 1.03, 33.11], [-9.39, -1.51, 32.77], [-6.51, -2.22, 32.02], [-6.86, -4.76, 31.69], [-7.97, -0.39, 31.38], [-10.54, -0.02, 31.37], [-9.97, 2.18, 31.2], [-8.32, -2.89, 30.87], [-5.88, -3.07, 30.0], [-9.59, -1.29, 29.73], [-9.0, 0.93, 29.55], [-11.52, 1.3, 29.46], [-7.45, -1.3, 29.16], [-7.64, -3.67, 28.78], [-10.02, 2.23, 27.89], [-10.39, -0.13, 27.76], [-6.22, -2.49, 27.36], [-8.86, -2.23, 27.26], [-8.18, -0.02, 27.2], [-6.74, -5.04, 27.09], [-11.97, -1.13, 37.61], [-2.06, 0.87, 37.38], [-9.91, -3.81, 37.29], [-4.03, 3.45, 37.25], [-8.26, -5.9, 37.05], [-5.6, 5.42, 36.86], [-11.02, -2.33, 35.91], [-2.98, 2.04, 35.58], [-12.51, -0.44, 35.33], [-1.29, -0.09, 35.28], [-9.18, -4.72, 35.13], [-4.43, 3.93, 34.77], [-10.4, -3.15, 33.91], [-5.65, 5.5, 33.6], [-8.2, -5.98, 33.46], [-2.3, 1.2, 33.41], [-11.87, -1.25, 33.11], [-3.76, 3.06, 32.77], [-9.32, -4.52, 32.04], [-1.23, -0.2, 31.7], [-10.79, -2.66, 31.42], [-4.9, 4.54, 31.38], [-12.78, -0.08, 31.22], [-2.67, 1.69, 30.9], [-8.66, -5.37, 30.02], [-3.91, 3.29, 29.7], [-11.83, -1.38, 29.55], [-5.89, 5.85, 29.5], [-10.13, -3.49, 29.23], [-2.11, 0.87, 28.81], [-12.82, -0.04, 28.07], [-4.93, 4.45, 27.49], [-9.1, -4.84, 27.6], [-3.19, 2.42, 27.33], [-11.08, -2.26, 27.59], [-1.09, -0.37, 27.16]], "relaxed_positions_A": [[-9.82, -2.01, 7.19], [-8.15, -4.3, 7.44], [-10.19, -3.96, 7.65], [-1.72, 0.81, 7.42], [-5.47, 5.37, 7.62], [-6.57, 0.49, 7.81], [-3.75, 3.11, 7.62], [-4.56, 0.21, 7.68], [-9.84, -0.44, 7.97], [-5.33, 3.68, 8.12], [-10.33, -3.78, 9.62], [-9.55, -0.69, 9.68], [-6.27, 0.65, 9.77], [-5.54, 3.63, 9.85], [-10.57, -3.85, 11.33], [-6.01, 0.25, 11.44], [-11.33, -0.47, 11.69], [-3.7, 3.53, 11.8], [-9.31, -0.65, 11.71], [-1.98, 1.32, 11.82], [-7.25, -1.0, 11.8], [-5.68, 3.79, 11.88], [-9.35, -2.74, 12.14], [-5.99, 1.81, 12.34], [-9.13, -0.58, 13.82], [-5.78, 3.97, 14.02], [-9.44, -2.56, 14.27], [-9.43, -4.6, 14.38], [-13.15, -0.08, 14.41], [-5.81, 1.88, 14.42], [-11.43, -2.33, 14.48], [-3.78, 1.67, 14.5], [-2.21, 0.96, 14.75], [-4.58, 5.07, 14.89], [-9.47, -2.32, 16.27], [-1.95, 0.56, 16.42], [-5.56, 2.08, 16.44], [-4.92, 4.96, 16.59], [-9.82, -2.43, 17.97], [-5.3, 1.67, 18.11], [-3.73, 0.96, 18.36], [-11.41, -1.88, 18.38], [-1.7, 0.75, 18.43], [-9.69, -4.13, 18.44], [-6.53, 0.39, 18.48], [-4.96, 5.19, 18.59], [-8.62, -1.33, 18.84], [-5.27, 3.22, 19.04], [-1.51, 0.82, 20.52], [-5.05, 5.37, 20.72], [-8.7, -1.14, 21.13], [-8.74, -3.21, 21.05], [-5.54, 1.31, 21.14], [-5.11, 3.29, 21.08], [-10.7, -0.96, 21.47], [-3.11, 3.14, 20.83], [-10.05, -4.4, 21.3], [-12.31, -0.33, 21.55], [-8.59, -1.13, 23.21], [-10.07, -4.72, 23.01], [-4.55, 3.48, 23.04], [-12.93, -0.11, 23.16], [-9.26, -1.21, 24.84], [-4.56, 3.11, 24.75], [-2.97, 2.54, 25.39], [-11.0, -1.09, 24.68], [-9.49, -4.72, 24.87], [-8.89, -2.89, 25.43], [-5.88, 1.9, 24.92], [-12.79, -0.3, 25.13], [-1.01, 0.18, 25.4], [-5.01, 4.65, 25.57], [-2.93, -2.01, 7.19], [-6.59, 2.54, 7.44], [-8.63, 2.88, 7.65], [-8.61, 0.81, 7.42], [-7.03, -1.48, 7.62], [-8.13, -6.36, 7.81], [-5.31, -3.73, 7.62], [-11.44, 0.21, 7.68], [-2.95, -0.44, 7.97], [-6.89, -3.16, 8.12], [-8.77, 3.07, 9.62], [-2.66, -0.69, 9.68], [-7.83, -6.19, 9.77], [-7.09, -3.21, 9.85], [-9.01, 2.99, 11.33], [-12.9, 0.25, 11.44], [-4.45, -0.47, 11.69], [-5.26, -3.31, 11.8], [-2.42, -0.65, 11.71], [-8.86, 1.32, 11.82], [-5.69, 5.84, 11.8], [-7.24, -3.06, 11.88], [-7.79, 4.11, 12.14], [-7.55, -5.03, 12.34], [-2.24, -0.58, 13.82], [-7.33, -2.87, 14.02], [-7.88, 4.29, 14.27], [-7.87, 2.24, 14.38], [-6.27, -0.08, 14.41], [-7.37, -4.96, 14.42], [-4.54, -2.33, 14.48], [-10.67, 1.67, 14.5], [-9.09, 0.96, 14.75], [-6.14, -1.78, 14.89], [-7.92, 4.52, 16.27], [-8.84, 0.56, 16.42], [-7.12, -4.76, 16.44], [-6.48, -1.89, 16.59], [-8.26, 4.41, 17.97], [-6.86, -5.17, 18.11], [-10.62, 0.96, 18.36], [-4.53, -1.88, 18.38], [-8.59, 0.75, 18.43], [-8.13, 2.72, 18.44], [-8.08, -6.45, 18.48], [-6.52, -1.65, 18.59], [-1.73, -1.33, 18.84], [-6.83, -3.63, 19.04], [-8.4, 0.82, 20.52], [-6.61, -1.47, 20.72], [-1.8, -1.13, 21.14], [-7.15, 3.67, 21.07], [-6.96, -5.57, 20.85], [-6.67, -3.58, 21.13], [-3.77, -0.88, 21.01], [-9.96, 3.1, 21.37], [-8.36, 2.38, 21.42], [-5.35, -0.39, 21.52], [-2.04, -1.07, 23.24], [-7.96, 1.91, 23.03], [-6.85, -3.59, 23.17], [-5.48, -0.59, 23.24], [-2.41, -1.07, 24.98], [-6.15, -3.87, 24.77], [-10.02, 2.06, 24.57], [-3.88, -0.13, 25.46], [-8.0, 2.11, 24.99], [-8.21, 4.03, 25.28], [-7.42, -5.12, 25.38], [-5.86, -0.2, 25.15], [-7.91, 0.14, 25.39], [-5.92, -2.21, 25.54], [-6.29, 3.37, 37.66], [-4.82, -1.48, 37.42], [-4.23, 0.69, 37.33], [-6.8, 1.1, 37.29], [-2.58, -1.4, 37.1], [-8.36, 3.08, 36.91], [-5.34, 2.16, 35.95], [-5.74, -0.31, 35.62], [-6.83, 4.05, 35.37], [-4.06, -2.44, 35.33], [-3.5, -0.23, 35.17], [-7.19, 1.58, 34.81], [-4.72, 1.34, 33.95], [-8.42, 3.15, 33.64], [-2.52, -1.49, 33.5], [-5.07, -1.14, 33.45], [-6.19, 3.25, 33.15], [-6.53, 0.71, 32.81], [-3.67, -0.03, 32.06], [-4.01, -2.54, 31.74], [-5.11, 1.83, 31.45], [-7.68, 2.22, 31.44], [-7.11, 4.42, 31.24], [-5.46, -0.66, 30.81], [-2.99, -0.86, 30.03], [-6.71, 0.96, 29.83], [-6.08, 3.19, 29.59], [-8.73, 3.46, 29.53], [-4.38, 1.08, 29.28], [-4.71, -1.6, 28.81], [-7.24, 4.57, 28.19], [-7.6, 2.07, 27.95], [-3.63, -0.21, 27.37], [-6.03, 0.01, 27.89], [-5.39, 2.13, 27.58], [-3.63, -2.83, 27.05], [-9.1, 1.09, 37.66], [-7.64, -3.76, 37.42], [-7.05, -1.6, 37.33], [-9.61, -1.18, 37.29], [-5.39, -3.68, 37.1], [-11.18, 0.79, 36.91], [-8.16, -0.12, 35.95], [-8.56, -2.59, 35.62], [-9.64, 1.77, 35.37], [-6.87, -4.72, 35.33], [-6.31, -2.51, 35.17], [-10.01, -0.7, 34.81], [-7.53, -0.94, 33.95], [-11.23, 0.87, 33.64], [-5.34, -3.77, 33.5], [-7.89, -3.43, 33.45], [-9.0, 0.97, 33.15], [-9.34, -1.57, 32.81], [-6.47, -2.28, 32.06], [-6.81, -4.82, 31.74], [-7.93, -0.45, 31.41], [-10.48, -0.08, 31.42], [-9.93, 2.14, 31.24], [-8.28, -2.94, 30.9], [-5.85, -3.11, 30.05], [-9.56, -1.34, 29.73], [-8.98, 0.88, 29.6], [-11.45, 1.27, 29.49], [-7.4, -1.33, 29.18], [-7.62, -3.7, 28.8], [-9.93, 2.16, 27.89], [-10.37, -0.19, 27.8], [-6.18, -2.5, 27.39], [-8.81, -2.25, 27.31], [-8.17, -0.01, 27.16], [-6.67, -5.01, 27.13], [-11.92, -1.19, 37.66], [-2.01, 0.8, 37.42], [-9.86, -3.88, 37.33], [-3.98, 3.38, 37.29], [-8.21, -5.96, 37.1], [-5.55, 5.36, 36.91], [-10.97, -2.4, 35.95], [-2.93, 1.97, 35.62], [-12.46, -0.51, 35.37], [-1.24, -0.16, 35.33], [-9.13, -4.79, 35.17], [-4.38, 3.86, 34.81], [-10.35, -3.22, 33.95], [-5.6, 5.43, 33.64], [-8.15, -6.05, 33.5], [-2.26, 1.14, 33.45], [-11.82, -1.31, 33.15], [-3.71, 2.99, 32.81], [-9.27, -4.58, 32.07], [-1.18, -0.26, 31.75], [-10.74, -2.72, 31.43], [-4.85, 4.48, 31.42], [-12.73, -0.14, 31.26], [-2.63, 1.62, 30.93], [-8.61, -5.43, 30.05], [-3.85, 3.24, 29.72], [-11.81, -1.41, 29.59], [-5.87, 5.79, 29.53], [-10.07, -3.57, 29.23], [-2.09, 0.84, 28.82], [-12.82, -0.0, 28.14], [-4.88, 4.43, 27.58], [-9.01, -4.97, 27.6], [-3.18, 2.39, 27.36], [-11.03, -2.32, 27.62], [-1.1, -0.44, 27.2]], "largest_force_eV_per_A": 0.041}, "notes_on_the_results": {"warnings": ["Co₂Si relaxed to a volume 6% under that of the measured structure from which it started."]}, "run_times": ["structure search with the learned potential PET-MAD and D3 (252 atoms): 988 s on 16 vCPUs (AMD EPYC).", "r²SCAN+rVV10 potentials and edges of a bulk crystal in our DFT code (24 atoms): 17 s on 16 vCPUs (Intel Xeon).", "HSE06 band edges of a bulk crystal in our DFT code (24 atoms): 19 s on 60 vCPUs (AMD EPYC).", "r²SCAN+rVV10 relaxation of a slab in our DFT code, 7 runs (108 to 252 atoms): 96 to 1,615 s each on 16 vCPUs (AMD EPYC).", "r²SCAN+rVV10 single point of a slab in our DFT code, 3 runs (252 atoms): 410 to 603 s each on 60 vCPUs (AMD EPYC, Intel Xeon).", "r²SCAN+rVV10 single point of a slab in our DFT code, 4 runs (108 to 144 atoms): 111 to 220 s each on 16 vCPUs (AMD EPYC)."]}